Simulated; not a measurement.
{"formula": "Cm(CN2)F", "space_group": "Cmcm", "property": "relaxed structure and formation energy", "method": {"name": "r²SCAN", "program": "dft", "known_error": "On compounds of Pa to Cm in our tests, with or without rVV10, it missed over 50 measured formation enthalpies by 0.07 to 0.08 eV per atom and 147 volumes by 2.2% on average."}, "notes": ["DFT took every step of the relaxation. No distortion of lower symmetry was looked for, except any that an order of spins or orbitals brings, so the crystal may be unstable against one.", "The values with spin–orbit coupling rest on a further run, with no atom moved and the spins started along c. All the others leave it out. With Pa to Cm we haven't tested the coupling's effect on the formation energy against measurement, and it can differ much between functionals and between programs.", "The hull is built from a list of measured and predicted phases of these elements, in the same method. Most of those were relaxed by a learned potential and then loosely by DFT, which in a few left the potential's cell as it was.", "In our tests the cohesive energies of Th to Cm missed by up to 1 eV per atom.", "The density takes Cm's mass number as 247.", "Our list of phases has no other structure of this formula, so none was compared.", "Nearly all the compounds of Cm from which the hull is built are copies of like elements' compounds, so a missing competing phase is likelier than usual.", "Curium has no stable isotope, so this crystal is radioactive.", "Its gap is called direct or indirect in the zone of the magnetic cell, which is twice as large as the crystal's primitive cell and folds its bands.", "The gap in r²SCAN is typically 20 to 30% too narrow, by our tests.", "r²SCAN can choose the wrong magnetic order, or give one to a crystal that really has none."], "structure": {"cell": {"a": 3.696, "b": 8.777, "c": 7.62}, "sites": [["Cm", "4c", 0, 0.275, 0.25], ["C", "4a", 0, 0, 0], ["N", "8f", 0, 0.1314, 0.5525], ["F", "4c", 0, 0.5882, 0.25]], "relaxed_in": "r²SCAN", "before_relaxation": {"source": "a guess, made by putting other elements into another crystal's structure, with its cell estimated from like compounds, by learned potentials and a fit to DFT's volumes", "space_group": "Cmcm", "cell": {"a": 3.694, "b": 8.879, "c": 7.699}, "sites": [["Cm", "4c", 0, 0.2717, 0.25], ["C", "4a", 0, 0, 0], ["N", "8f", 0, 0.1299, 0.5527], ["F", "4c", 0, 0.5952, 0.25]]}}, "values": {"formation_energy_eV_per_atom": -1.744, "energy_above_hull_meV_per_atom": 0, "cohesive_energy_eV_per_atom": 6.11, "band_gap_eV": 3.16, "gap_is_direct": true, "least_direct_gap_eV": 3.16, "density_g_per_cm3": 8.22, "volume_Å3_per_atom": 12.36, "magnetic_order": "antiferromagnetic", "kind_of_order_is_decided_in_this_method": true, "net_moment_μB_per_formula_unit": 0.0, "formation_energy_with_spin_orbit_eV_per_atom": -1.726, "band_gap_with_spin_orbit_eV": 3.11, "dimensions_of_bonding": 3, "is_polar": false, "nearest_neighbours_Å": {"C–N": 1.22, "Cm–F": 2.47}, "neighbours": {"Cm": "3 F (2 at 2.47 and 1 at 2.75 Å) and 6 N (4 at 2.52 and 2 at 2.63 Å) [CmF₃N₆ tricapped trigonal prism]", "C": "2 N at 1.22 Å (180° apart)", "N": "1 C at 1.22 Å and 3 Cm (2 at 2.52 and 1 at 2.63 Å)", "F": "3 Cm (2 at 2.47 and 1 at 2.75 Å)"}, "shortest_distances_of_other_pairs_Å": {"Cm–C": 3.07, "Cm–Cm": 3.7}, "lowest_mixture_of_other_formulas": [{"formula": "Cm2(CN2)3", "space_group": "C2/m", "share_of_atoms": 0.733, "formation_energy_eV_per_atom": -0.823, "structure_is_by_analogy": true}, {"formula": "CmF3", "space_group": "Pnma", "share_of_atoms": 0.267, "formation_energy_eV_per_atom": -4.27, "structure_is_by_analogy": true}], "energy_above_that_mixture_meV_per_atom": -1}, "notes_on_the_results": {"notes": ["Through its 6 N and 3 F, Cm shares faces with 2 Cm, edges with 4 Cm, and corners with 4 Cm. That count leaves out C.", "The formation energy is relative to antiferromagnetic distorted double hcp Cm, graphite, N₂ molecules and F₂ molecules.", "The relaxed crystal is itself among the listed phases, one built by analogy with a form of LaCN₂F."]}, "run_times": {"relaxation_and_ground_state": ["r²SCAN single point, 13 runs (spin-polarised): from 19 s (10 atoms, 108 k-points, light settings) to 1.9 min (10 atoms, 384 k-points) on 4 vCPUs (Intel Xeon), summing to 9.5 min.", "r²SCAN single point, 2 runs (20 atoms, spin-polarised): 15 s (54 k-points, light settings) and 32 s (192 k-points) on 16 vCPUs (Intel Xeon).", "r²SCAN relaxation (10 atoms, 80 k-points, spin-polarised, 9 steps): 3.5 min on 4 vCPUs (Intel Xeon).", "r²SCAN single point with band energies, 2 runs (20 atoms, 192 k-points, spin-polarised): 40 s (bands at 17 k-points) and 59 s (bands at 103 k-points) on 16 vCPUs (Intel Xeon).", "r²SCAN single point with band energies (20 atoms, 24 k-points, bands at 12 k-points, spin-polarised): 40 s on 4 vCPUs (Intel Xeon).", "r²SCAN+SOC single point with band energies (20 atoms, 24 k-points, bands at 12 k-points): 3.4 min on 16 vCPUs (Intel Xeon).", "Together these used 2.5 vCPU-hours."]}}